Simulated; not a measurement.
{"step": "Ru(EtCp)(dmpd)* → Ru(CH3C(CH2)CHC(CH2)CH2)(EtCp)* + H*", "abbreviations": {"dmpd": "2,4-dimethylpentadienyl, C7H11", "EtCp": "ethylcyclopentadienyl, C7H9"}, "face": "Ru(10-15)", "about": "Part of a network of reactions for the thermal atomic layer deposition of Ru on itself. The slab was cut from the crystal at rev-vdW-DF2's lattice (a = 2.711, c = 4.276 Å), and is 7.2 Å thick, with its lowest 50% of atoms held. It has narrow (0001) terraces, between steps of both close-packed sorts. In rev-vdW-DF2's tests of this slab with Cl, CO and an adatom, a finer k-mesh than the energies' moved an energy of adsorption by up to 0.01 eV (0.6%), a wider cell (where the site was the same) by 0.01 eV (0.6%), and more held layers by 0.13 eV (7.0%), where the percentages are of those energies' mean size.", "method": "Plane-wave PAW DFT in our DFT code. rev-vdW-DF2 made the structures and vibrations, from starts that learned potentials proposed, and r²SCAN+rVV10, optB88-vdW and RPBE are single points on those structures. optB88-vdW is close kin to rev-vdW-DF2, so their agreement shows little, and RPBE has no dispersion, so it binds large fragments too weakly. A star marks what is adsorbed. Each fragment is alone in its cell on a clean face, where a film that grows is crowded and rough. Energies are electronic, with no zero-point energy unless they say so. The slab is Ru100, with its lowest 50 atoms held, in a cell of 1.69 nm² by 25 Å, with a dipole correction. Its k-mesh is 2×2 shifted for structures and 2×2 shifted for energies, which are extrapolated from a Gaussian smearing of 0.2 eV. Each energy had a search for lower electronic states. rev-vdW-DF2's also tested for a magnet, and the other methods have spin only where it found one. Wavenumbers are with the slab held still, so by the reduced mass the stretch of a bond to one of its atoms is too low, by up to about half where that atom is much the lighter. Reactants and products are each at their lowest found, and apart, from runs that aren't among those timed here. For a metal complex that any cycle doses, a whole silane, H2, O2, O3 and N2O, that is only among the forms in which it lands from the gas. Free molecules and solids were relaxed in rev-vdW-DF2 too, in cells and meshes of their own, and each method has one cutoff for them and the slab. Atoms count as bonded within 1.22 times the sum of their covalent radii plus 0.1 Å, and hollows of different stacking aren't told apart.", "search": "The learned potential PET-MAD began 18 scans and 40 guesses with the bonds half made, and refined the lowest, which it also tried at 24 other places. Another learned potential climbed from 32 copies of the lowest tops. A second search began from a low pose of Ru(EtCp)(dmpd)* that DFT had relaxed. DFT tried 5 of the lowest paths, and a lower one may exist. Moves between sites and conformers are taken to be faster than the step. One calculator jumped between all these structures, which is the likely cause of any warning on its trajectory's energy.", "known_errors": ["Against 15 barriers of small molecules on Ru, Rh, Ir and NiAl, derived from measurements (three are those of functionals that match molecular beams, one of them RPBE), the mean absolute error was 0.41 eV (46% of the mean size) in rev-vdW-DF2, 0.50 (55%) in r²SCAN+rVV10, 0.35 (39%) in optB88-vdW and 0.16 (18%) in RPBE. On average rev-vdW-DF2 put the 7 from the gas 0.56 eV (77%) too low, the 5 splittings on the surface 0.29 eV (31%) too low and the 3 recombinations 0.28 eV (22%) too high. In rev-vdW-DF2, 29 differences between them of over 0.2 eV (0.87 on average) were 58% off, and 86% had the right sign. So rev-vdW-DF2 missed our pass mark (0.2 eV and 25%, with differences under 50% off and 85% right in sign). RPBE met it. Trends between faces are barely tested. No measured case had a halogen, a precursor or a large ligand, or was on Mo or a silicide.", "In all 26 whole reactions that were checked against tabulated enthalpies (of metal halides, carbonyls and RuO₄), all four methods put the way from the gaseous precursor to the film too far uphill, by a mean 1.6 to 1.9 eV a molecule (47% to 57% of the mean size). Their spread doesn't show this error, and how it's shared among the steps is unknown.", "A random 162 steps were searched again on PET-MAD alone, about three times as hard and from another seed. In rev-vdW-DF2 its top was over 0.1 eV lower (about 14% of a typical barrier) in 24, and that much higher in 11. Only 10 of the lower ones were converged saddles that lead to the products, and those were at most 0.5 eV lower.", "As a test of the program alone, VASP made r²SCAN+rVV10 single points on the same structures for 1099 steps of smaller fragments without spin. Its barriers differed from our DFT code's by a mean 0.004 eV (0.6% of their mean size), and by at most 0.03."], "outcome": "The top is a saddle that was converged on DFT's forces, with a negative curvature along its mode. DFT relaxations from its two sides gave the structures before and after it. Those could stop at 0.05 eV/Å, so either may be a shelf and no true minimum.", "reaction_energy_eV": {"r²SCAN+rVV10": -1.41, "optB88-vdW": -1.24, "RPBE": -0.56, "signs": "agree"}, "in_rev-vdW-DF2": {"apart": {"Ru(EtCp)(dmpd)*": "Ru to 3 Ru; C to 1 Ru (×4)", "Ru(CH3C(CH2)CHC(CH2)CH2)(EtCp)*": "Ru to 5 Ru; C to 1 Ru (×8); H to 1 Ru", "H*": "H to 2 Ru"}, "along_the_path": {"before": {"eV_against_the_top_on_the_structures_mesh": -0.14, "parting_C16–H19_Å": 1.15, "bonded": "Ru to 5 Ru; C to 1 Ru (×10)"}, "top": {"eV_against_the_top_on_the_structures_mesh": 0.0, "parting_C16–H19_Å": 1.41, "bonded": "Ru to 5 Ru; C to 1 Ru (×10); H to 1 Ru"}, "after": {"eV_against_the_top_on_the_structures_mesh": -0.57, "parting_C16–H19_Å": 2.41, "bonded": "Ru to 5 Ru; C to 1 Ru (×9); H to 2 Ru"}}, "at_the_top": {"bonds_to_the_slab_Å": {"Ru1–Ru(s)": [2.52, 2.52, 2.58, 2.64, 2.65], "C2–Ru(s)": [2.3], "C5–Ru(s)": [2.22], "C10–Ru(s)": [2.17], "C12–Ru(s)": [2.39], "C13–Ru(s)": [2.22], "C16–Ru(s)": [2.29], "H19–Ru(s)": [1.73], "C27–Ru(s)": [2.38], "C30–Ru(s)": [2.27], "C32–Ru(s)": [2.28], "C34–Ru(s)": [2.22]}, "own_bonds_Å": {"C2–C5": 1.42, "C5–C6": 1.51, "C5–C10": 1.43, "C10–C12": 1.46, "Ru1–C13": 2.35, "C12–C13": 1.48, "C12–C16": 1.47, "C20–C24": 1.52, "C24–C27": 1.51, "Ru1–C28": 2.13, "C27–C28": 1.47, "C28–C30": 1.47, "C30–C32": 1.43, "C27–C34": 1.44, "C32–C34": 1.48}, "bader_charge_e": -0.74, "bader_charges_e": {"Ru1": 0.24, "C2": -0.15, "C5": -0.06, "C6": 0.01, "C10": -0.12, "C12": -0.07, "C13": -0.24, "C16": -0.11, "C20": 0.02, "C24": 0.06, "C27": -0.1, "C28": -0.15, "C30": -0.12, "C32": -0.12, "C34": -0.13}, "work_function_eV": {"clean": 4.87, "with_it": 3.76}, "d_band_centre_of_the_bonded_atoms_when_clean_eV": -1.42, "largest_move_of_a_slab_atom_Å": 0.17, "wavenumbers_cm-1": "776i 50 60 78 85 103 111 125 149 156 164 174 181 199 214 221 249 274 288 295 309 333 348 364 375 382 406 421 456 524 562 573 589 592 623 667 690 730 748 754 771 794 822 831 852 855 868 876 907 950 957 974 979 991 997 1007 1017 1025 1051 1070 1083 1110 1123 1179 1182 1235 1251 1260 1284 1308 1321 1332 1335 1342 1353 1363 1384 1392 1409 1413 1422 1423 1443 1448 1459 1708 2676 2757 2873 2891 2933 2935 2941 2965 2971 2979 2982 3016 3030 3030 3054 3081 3089 3100 3107", "structure_Å": "Ru1 0.00 0.00 0.57; C2 -4.98 -3.96 1.60; H3 -5.61 -3.08 1.63; H4 -5.55 -4.90 1.51; C5 -3.70 -4.03 2.18; C6 -3.16 -5.34 2.71; H7 -2.07 -5.42 2.58; H8 -3.36 -5.43 3.80; H9 -3.65 -6.19 2.22; C10 -2.84 -2.89 2.14; H11 -1.80 -3.06 2.44; C12 -3.19 -1.50 1.89; C13 -2.03 -0.64 1.57; H14 -2.21 0.41 1.86; H15 -1.14 -1.05 2.11; C16 -4.42 -0.84 2.35; H17 -4.23 0.08 2.91; H18 -5.14 -1.49 2.87; H19 -5.27 -0.11 1.48; C20 3.75 -2.09 2.84; H21 4.26 -2.00 1.84; H22 4.39 -1.48 3.51; H23 3.82 -3.14 3.15; C24 2.32 -1.59 2.83; H25 1.68 -2.32 2.29; H26 1.94 -1.56 3.87; C27 2.12 -0.21 2.23; C28 0.88 0.54 2.44; H29 0.19 0.26 3.24; C30 1.17 1.95 2.16; H31 0.55 2.77 2.54; C32 2.55 2.07 1.80; H33 3.14 2.98 1.91; C34 3.15 0.72 1.85; H35 4.22 0.56 2.01; Ru(s) -0.75 1.22 -1.51; Ru(s) 0.60 -1.30 -1.51; Ru(s) -2.02 -1.09 -0.60; Ru(s) 1.28 2.22 -0.09; Ru(s) 2.55 -0.15 -0.10; Ru(s) -3.34 -3.39 0.09; Ru(s) -4.63 -0.90 0.07"}}, "notes": ["Whatever has over nine atoms other than H is in a wider cell than the rest. Each energy is taken against its own cell's clean slab.", "In rev-vdW-DF2, r²SCAN+rVV10, optB88-vdW, RPBE the top lies below the reactants or the products, so the barrier is at least the rise to the higher of those."], "doubts": ["Some of these results are doubtful; see the notes after them."], "notes_on_the_results": {"doubts": ["Ru(CH3C(CH2)CHC(CH2)CH2)(EtCp)* has a ring that lies on the slab, and holds its Ru by only one carbon, so it's well on the way to splitting."]}, "run_times": ["a search for a fragment's poses with the learned potential PET-MAD (135 atoms): 2,777 s on 16 vCPUs (AMD EPYC).", "a search for a step's saddles with the learned potential PET-MAD, 2 runs (135 atoms): 1,443 to 2,434 s each on 16 vCPUs (Intel Xeon).", "rev-vdW-DF2 search for a saddle and its ends in our DFT code, with the learned potential PET-MAD choosing the steps, 3 runs (135 atoms): 1,392 to 4,092 s each on 16 vCPUs (AMD EPYC, Intel Xeon).", "rev-vdW-DF2 relaxation of a slab in our DFT code (100 atoms): 60 s on 16 vCPUs (AMD EPYC).", "rev-vdW-DF2 single point on a slab in our DFT code, with a search for lower electronic states, 3 runs (100 to 135 atoms): 44 to 889 s each on 16 vCPUs (AMD EPYC, Intel Xeon).", "r²SCAN+rVV10 single point on a slab in our DFT code, with a search for lower electronic states, 2 runs (100 to 135 atoms): 226 to 357 s each on 16 vCPUs (AMD EPYC).", "optB88-vdW single point on a slab in our DFT code, with a search for lower electronic states, 2 runs (100 to 135 atoms): 54 to 103 s each on 16 vCPUs (AMD EPYC).", "RPBE single point on a slab in our DFT code, with a search for lower electronic states, 2 runs (100 to 135 atoms): 59 to 108 s each on 16 vCPUs (Intel Xeon).", "searches for saddles and their ends with a learned potential, and not DFT (135 atoms): 31 s on one shared H100.", "rev-vdW-DF2 force constants of an adsorbate by finite differences in our DFT code, 6 runs (135 atoms): 1,488 to 2,601 s each on 16 vCPUs (AMD EPYC, Intel Xeon)."]}